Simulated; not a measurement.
{"formula": "BaPaBeAs3", "space_group": "P2_1/m", "property": "Bader charges", "method": {"name": "r²SCAN+rVV10, with Bader's analysis of the density", "program": "our DFT code", "known_error": "In our tests on over 100 crystals, our DFT code's and VASP's mean charges of an element differed by 0.01 e in the median, and by about 0.3 e at most, in perchlorates, where our DFT code's match a calculation with all the electrons."}, "notes": ["Sites are numbered by element in the order of the structure's list, and are given only where an element's atoms differ by 0.05 e or more.", "A Bader charge is not an oxidation state: in a salt it's usually smaller, and in an alloy it also counts how the atoms share the space.", "Our own script averages the atoms' charges, and gives any maximum of the density on a bond between two like atoms of a non-metal or metalloid to those atoms.", "The values leave out spin–orbit coupling.", "The remaining notes are on the crystal's structure and ground state.", "Few compounds of Pa have been made, so a missing competing phase is likelier than usual."], "caution": "The crystal's structure or ground state is in some doubt; see the notes after the results.", "values": {"mean_charges_e": {"Ba": 1.38, "Pa": 1.91, "Be": 1.53, "As": -1.61}, "charges_of_unlike_sites_e": {"As1": -1.58, "As2": -1.35, "As3": -1.88}, "mean_basin_volumes_Å3": {"Ba": 27.9, "Pa": 21.1, "Be": 3.1, "As": 35.6}}, "structure": {"cell": {"a": 8.89, "b": 4.121, "c": 9.084, "beta": 105.13}, "sites": [["Ba", "2e", 0.1925, 0.25, 0.2442], ["Pa", "2e", 0.6762, 0.25, 0.1618], ["Be", "2e", 0.0813, 0.25, 0.6026], ["As", "2e", 0.1154, 0.25, 0.8614], ["As", "2e", 0.5434, 0.25, 0.8381], ["As", "2e", 0.8188, 0.25, 0.474]], "relaxed_in": "r²SCAN+rVV10", "starting_structure": "a calculated one from the Alexandria database"}, "ground_state": {"method": "r²SCAN+rVV10", "program": "our DFT code", "energy_above_hull_meV_per_atom": 34, "magnetic_order": "none"}, "notes_on_the_results": {"notes": ["The remaining notes are on the crystal's structure and ground state.", "At its size, the gap in r²SCAN+rVV10 is typically 20 to 40% too narrow, by our tests, and can be under half the real one."]}, "run_times": {"this_property": ["Our DFT code, r²SCAN+rVV10 single point with Bader charges (12 atoms, 120 k-points): 32 s on 16 vCPUs (Intel Xeon)."]}}